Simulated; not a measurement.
{"formula": "RbAlUS4", "space_group": "P-1", "property": "band gap", "method": {"name": "HSE06, without phonons or spin–orbit coupling", "program": "dft", "known_error": "We have no test on such magnets, and in our tests on four magnetic dioxides of actinides HSE06 missed the measured gap by 0.3 eV on average."}, "notes": ["Spin–orbit coupling, which is left out, splits a partly filled f shell, and may change this gap markedly.", "The remaining notes are on the crystal's structure and ground state.", "A partly filled 5f shell has several states in r²SCAN, and a calculation can end in one that is up to 0.1 eV per atom above the lowest, with another gap and another ranking of the magnetic orders. An order of the 5f electrons can distort a crystal far more here than it really does: in our tests it strained a cubic one by 3.5%.", "The ground state's moments on uranium are the spins alone, without the orbital moments that spin–orbit coupling brings. The real moments on uranium, and their order, may be quite different, or they may vanish.", "r²SCAN puts the filled 5f levels of uranium too high and the empty ones too low, so the real gap may be much wider than r²SCAN's.", "r²SCAN+rVV10 can choose the wrong magnetic order, or give one to a crystal that really has none."], "caution": "The crystal's structure or ground state is in some doubt; see the notes after the results.", "structure": {"cell": {"a": 6.587, "b": 6.677, "c": 8.904, "alpha": 88.46, "beta": 71.16, "gamma": 81.81}, "sites": [["Rb", "2i", 0.2459, 0.2529, 0.0551], ["Al", "2i", 0.2673, 0.7494, 0.3323], ["U", "2i", 0.2675, 0.2931, 0.5547], ["S", "2i", 0.0492, 0.7134, 0.5801], ["S", "2i", 0.0596, 0.766, 0.1788], ["S", "2i", 0.4749, 0.5223, 0.7112], ["S", "2i", 0.478, 0.9888, 0.312]], "relaxed_in": "r²SCAN+rVV10", "starting_structure": "a calculated one from the Alexandria database"}, "values": {"band_gap_eV": 2.34, "gap_type": "direct", "valence_top_at": "Γ", "conduction_bottom_at": "Γ", "least_direct_gap_eV": 2.34, "band_gap_with_spin_orbit_eV": null}, "ground_state": {"method": "r²SCAN+rVV10", "program": "dft", "energy_above_hull_meV_per_atom": 39, "band_gap_eV": 0.67, "band_gap_with_spin_orbit_eV": 0.59, "magnetic_order": "ferromagnetic", "kind_of_order_is_decided_in_this_method": false}, "notes_on_the_results": {"notes": ["Both edges belong to the majority spin.", "HSE06 with spin–orbit coupling isn't set up here for magnets. The change that the coupling makes in r²SCAN+rVV10 would leave a gap of 2.27 eV, but what it does to this partly filled shell there needn't hold in HSE06.", "The remaining notes are on the crystal's structure and ground state.", "The crystal's relaxation began in space group P2_1/m with 14 atoms in the primitive cell, and didn't keep that symmetry.", "The magnetic order is undecided, since an order that lay near or below parallel spins in rougher runs has no final run on this structure."]}, "run_times": {"this_property": ["HSE06 single point with band energies, 2 runs (14 atoms, 18 k-points, bands at 7 k-points, spin-polarised): 8.7 to 12 min each on 16 vCPUs.", "PBEsol+U single point, 2 runs (14 atoms, 12 k-points, spin-polarised): 10 s to 2.6 min each on 4 vCPUs (Intel Xeon).", "PBEsol+U search for the lowest filling of the orbitals (14 atoms, 12 k-points, spin-polarised, light settings): 3.4 min on 4 vCPUs (Intel Xeon).", "Together these used 6.0 vCPU-hours."]}}